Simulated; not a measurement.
{"formula": "As2S3", "space_group": "P2_1/c", "property": "Seebeck coefficient against doping and temperature", "of": {"carriers": "electrons"}, "method": {"name": "Boltzmann equation at a constant relaxation time, on r²SCAN's bands with spin–orbit coupling and without rVV10", "program": "The DFT code and BoltzTraP2 26.3.1", "known_error": "In our only tests with gaps over 1 eV in r²SCAN, on three oxides and TiCoSb, whose gaps reach 2.2 eV, it fell short of all 14 measured coefficients, typically by a third. Our checks add no k-points between the lines that a note describes, so a value can occasionally be off by several times what they show, above all where many bands cross near an edge, as in a supercell."}, "notes": ["Each mass is that of one parabolic band with as many electrons and the same conductivity or Seebeck coefficient.", "The values without an axis are for grains of all orientations side by side. In so low a symmetry the axes are the conductivity's principal ones, which are found anew at each doping and temperature.", "While one sign of carrier conducts, the coefficient depends on how the relaxation time changes with energy, and not on its length. The second set of values has scattering in proportion to the density of states, which in doped crystals missed measurements by more, nearly always falling short, and sometimes had the wrong sign.", "The highest power factor is sought among the dopings of 10¹⁷ to 10²¹ per cm³ that give the coefficient the carriers' own sign, and leave the Fermi level within 0.5 eV of the gap.", "Doping only moves the Fermi level in the static crystal's bands, which is crude at 10²¹ per cm³. Phonon drag and polarons are left out, and whether the crystal can be so doped or so heated isn't calculated.", "The remaining notes are on the crystal's structure and ground state.", "The gap in r²SCAN+rVV10 is typically 20 to 30% too narrow, by our tests."], "values": {"net_doping_per_cm3": [1e+18, 1e+19, 1e+20, 1e+21], "seebeck_coefficient_microvolt_per_K": {"300 K": [-644, -446, -251, -81], "600 K": [-715, -517, -320, -129], "900 K": [-752, -553, -355, -160]}, "seebeck_coefficient_with_scattering_by_density_of_states_microvolt_per_K": {"300 K": [-606, -408, -218, -77], "600 K": [-703, -504, -309, -133], "900 K": [-750, -551, -354, -164]}, "seebeck_coefficient_by_axis_microvolt_per_K": {"best conducting": {"300 K": [-640, -442, -246, -73], "600 K": [-710, -511, -314, -132], "900 K": [-753, -554, -357, -167]}, "second": {"300 K": [-641, -443, -249, -86], "600 K": [-715, -516, -319, -126], "900 K": [-748, -549, -351, -153]}, "third": {"300 K": [-654, -456, -262, -86], "600 K": [-725, -527, -328, -128], "900 K": [-756, -557, -358, -158]}}, "conductivity_over_relaxation_time_1e18_per_ohm_m_s": {"300 K": [0.018, 0.18, 1.7, 14], "600 K": [0.015, 0.15, 1.5, 13], "900 K": [0.013, 0.13, 1.3, 12]}, "conductivity_over_relaxation_time_by_axis_1e18_per_ohm_m_s": {"best conducting": {"300 K": [0.021, 0.21, 2.1, 16], "600 K": [0.017, 0.17, 1.7, 15], "900 K": [0.015, 0.15, 1.5, 14]}, "second": {"300 K": [0.019, 0.19, 1.8, 15], "600 K": [0.016, 0.16, 1.6, 14], "900 K": [0.014, 0.14, 1.4, 13]}, "third": {"300 K": [0.012, 0.12, 1.2, 11], "600 K": [0.011, 0.11, 1.1, 10], "900 K": [0.011, 0.11, 1.1, 9.8]}}, "undoped_seebeck_coefficient_microvolt_per_K": {"900 K": 88}, "undoped_seebeck_coefficient_with_scattering_by_density_of_states_microvolt_per_K": {"900 K": 374}, "undoped_seebeck_coefficient_by_axis_microvolt_per_K": {"best conducting": {"900 K": 623}, "second": {"900 K": -210}, "third": {"900 K": -607}}, "undoped_conductivity_over_relaxation_time_1e18_per_ohm_m_s": {"900 K": 2.4e-05}, "undoped_conductivity_over_relaxation_time_by_axis_1e18_per_ohm_m_s": {"best conducting": {"900 K": 3.4e-05}, "second": {"900 K": 2.1e-05}, "third": {"900 K": 1.8e-05}}, "undoped_carriers_of_each_sign_per_cm3": {"900 K": 840000000000000.0}, "fermi_level_above_the_conduction_band_bottom_eV": {"300 K": [-0.13, -0.07, -0.01, 0.09], "600 K": [-0.32, -0.2, -0.08, 0.08], "900 K": [-0.52, -0.34, -0.16, 0.05]}, "conductivity_mass_in_electron_masses": {"300 K": [1.6, 1.6, 1.7, 2.0], "600 K": [1.9, 1.9, 1.9, 2.1], "900 K": [2.1, 2.1, 2.1, 2.3]}, "seebeck_mass_in_electron_masses": {"300 K": [3.2, 3.2, 3.2, 2.8], "600 K": [2.8, 2.8, 2.8, 2.5], "900 K": [2.5, 2.5, 2.4, 2.2]}, "highest_power_factor_over_relaxation_time_1e10_W_per_m_K2_s": {"300 K": 13, "600 K": 24, "900 K": 32}, "doping_at_that_power_factor_per_cm3": {"300 K": 3e+20, "600 K": 6e+20, "900 K": 8e+20}, "seebeck_coefficient_at_that_power_factor_microvolt_per_K": {"300 K": -168, "600 K": -175, "900 K": -179}, "gap_of_these_bands_eV": 2.1}, "structure": {"cell": {"a": 4.28, "b": 9.634, "c": 12.196, "beta": 110.07}, "sites": [["As", "4e", 0.0992, 0.3075, 0.2342], ["As", "4e", 0.3762, 0.179, 0.0129], ["S", "4e", 0.0569, 0.7061, 0.1224], ["S", "4e", 0.1672, 0.1028, 0.1517], ["S", "4e", 0.3865, 0.6222, 0.9007]], "relaxed_in": "r²SCAN+rVV10", "starting_structure": "a measured one from the Crystallography Open Database"}, "ground_state": {"method": "r²SCAN+rVV10", "program": "dft", "energy_above_hull_meV_per_atom": 0, "magnetic_order": "none"}, "notes_on_the_results": {"notes": ["The bands have a gap of 2.10 eV, against a gap of 2.10 eV without spin–orbit coupling.", "Within 0.3 eV of their bottom, the conduction bands have minima at a point near k = (0.07, 0.27, −0.32) (4 valleys). Here k is in the reciprocal axes of the conventional cell. Valleys with a barrier of under 15 meV between them count as one. Where two bands cross, the interpolation can make the crossing look like a valley.", "The sums count the calculated bands' states within 1.2 eV of the band edges, with BoltzTraP2's limit on the Fermi function's argument (fd._FD_XMAX) set to 60. For the second set, our script finds the mean squared velocity at each energy in bins of 0.005 meV, on up to eight randomly shifted k-meshes.", "BoltzTraP2 interpolated the bands from 2,044 k-points that symmetry leaves distinct, and misses further points near the edges by about 1 meV. The crystal's lattice planes lie up to 11.5 Å apart, so each k-point near a band edge was put on a line of 16 across the zone, at right angles to those planes. As a check, the sums were repeated with lines of half as many, and with a Fourier series that is smoother from one line to the next, each time with other random shifts. That changes the given tables of Seebeck coefficients and conductivities by 4% or less, with a coefficient's size taken as at least 86 μV/K and at most 500.", "The undoped values hang on the gap, and the coefficient above all on the assumption that electrons and holes have the same relaxation time. At 900 K they hold only for a perfect crystal, since a real one's defects can outnumber so few carriers. At 300 and 600 K so few carriers cross the gap that they aren't given."]}, "run_times": {"this_property": ["r²SCAN single point (20 atoms, 20 k-points): 9 s on 4 vCPUs (AMD EPYC).", "r²SCAN single point (20 atoms, 84 k-points): 10 s on 16 vCPUs (AMD EPYC).", "r²SCAN single point with band energies, 3 runs (20 atoms, 20 k-points): from 6 s (bands at 37 k-points) to 14 s (bands at 72 k-points) on 16 vCPUs (AMD EPYC), summing to 28 s.", "r²SCAN+SOC single point with band energies (20 atoms, 20 k-points, bands at 30 k-points): 54 s on 4 vCPUs (Intel Xeon 6975P-C).", "r²SCAN+SOC single point with band energies, 13 runs (20 atoms, 20 k-points): from 64 s (bands at 99 k-points) to 6.5 min (bands at 178 k-points) on 16 vCPUs, summing to 37 min.", "BoltzTraP2, band interpolation and Boltzmann transport, 3 runs (20 atoms, 22 bands): from 32 s (1,028 irreducible k-points) to 67 s (2,044 irreducible k-points) on 4 vCPUs (AMD EPYC), summing to 2.3 min.", "BoltzTraP2, band interpolation and search for valleys (20 atoms, 22 bands, 450 irreducible k-points): 3 s on 4 vCPUs (AMD EPYC).", "Together these used 10 vCPU-hours."]}}